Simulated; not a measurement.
{"formula": "PrCrO3", "space_group": "Pnma", "property": "refractive index and optical absorption", "method": {"name": "r²SCAN+U by independent particles, moved to HSE06's gap, without excitons, local fields, phonons or spin–orbit coupling", "program": "our DFT code", "known_error": "We have no test on magnets or with 4f electrons held in the core, and in our tests on 54 other crystals with direct gaps over 1.2 eV, it missed the refractive index measured below the gap by 3% on average."}, "notes": ["In a magnet one shift for all transitions is crude, and those within an ion's own shell, which colour many such crystals, are missing. The 4f electrons of Pr are held in the core, so every transition from or to them is missing, and the real crystal can absorb light below these onsets.", "The onsets share the error of HSE06's gap. In our tests on 44 magnetic insulators of 3d metals, HSE06 missed the measured gap, mostly an edge of absorption, by 0.7 eV on average, and was usually too wide.", "The remaining notes are on the crystal's structure and ground state.", "Pr is calculated as trivalent, with its 4f electrons held in the core, so their moment and levels are left out. Its PAW file is pslibrary's, regenerated with an added f projector that was set by agreement with VASP.", "Pr's filled 4f level can really lie above the anions' bands, and narrow the gap greatly.", "In our tests on oxides, the gap in r²SCAN with a U missed measured ones by 0.5 eV on average, and was about as often too wide as too narrow.", "r²SCAN+U can choose the wrong magnetic order, or give one to a crystal that really has none."], "values": {"refractive_index_at_long_wavelengths": 2.15, "electronic_permittivity": 4.63, "refractive_index_at_589_nm": 2.2, "refractive_index_at_589_nm_by_polarisation": {"along a": 2.2, "along b": 2.18, "along c": 2.21}, "birefringence_at_long_wavelengths": 0.026, "birefringence_at_589_nm": 0.027, "abbe_number": 36, "onset_of_direct_absorption_at_1_per_μm_eV": 4.67, "onset_above_band_gap_eV": 0.27, "onset_of_direct_absorption_at_10_per_μm_eV": 5.25, "direct_absorption_at_589_nm_per_μm": 0, "efficiency_of_an_ideal_solar_cell_0.5_μm_thick_by_direct_absorption_percent": 0.0}, "structure": {"cell": {"a": 5.507, "b": 7.748, "c": 5.474}, "sites": [["Pr", "4c", 0.0376, 0.25, 0.4914], ["Cr", "4a", 0, 0, 0], ["O", "4c", 0.4855, 0.25, 0.5748], ["O", "8d", 0.2165, 0.5403, 0.7163]], "relaxed_in": "r²SCAN+U (U = 1 eV on Cr)", "starting_structure": "a calculated one from the Materials Project"}, "ground_state": {"method": "r²SCAN+U", "program": "our DFT code", "energy_above_hull_meV_per_atom": 0, "magnetic_order_without_4f_moments": "antiferromagnetic"}, "notes_on_the_results": {"notes": ["Every transition is moved up by 1.47 eV, which makes the least direct gap 4.44 eV, as in HSE06. The band gap in HSE06 is 4.40 eV, and without phonons nothing is absorbed between the two.", "The transition across r²SCAN+U's least direct gap, at Γ, is forbidden or nearly so: its Kane energy 2|p|²/m is under 0.01 eV. The first transition at that point whose mean Kane energy is 1 eV or more lies 1.29 eV higher.", "The polarisations' onsets lie close together: their spread, from where one reaches 1 per μm to where all do, is 0.06 eV.", "Up to 11 eV, the mean ε₂, smoothed, has peaks of 1.0 at 5.3 eV, 3.8 at 6.2 eV, 6.7 at 7.6 eV and 7.5 at 9.0 eV."]}, "run_times": {"this_property": ["Our DFT code, HSE06 single point with band energies (20 atoms, 32 k-points, bands at 3 k-points, spin-polarised): 3.5 min on 16 vCPUs (AMD EPYC).", "Our DFT code, r²SCAN+U single point with independent-particle optics, 2 runs (20 atoms, 180 k-points, spin-polarised): 46 s (1 k-point for the optics, 70 empty bands) and 29 min (94 empty bands) on 16 vCPUs (AMD EPYC).", "Together these used 8.8 vCPU-hours."]}}